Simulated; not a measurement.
{"formula": "Sc4Mo2Zn3C3", "space_group": "C2/c", "property": "electric field gradients and quadrupole couplings", "method": {"name": "r²SCAN", "program": "dft", "known_error": "In our tests on 74 crystals, 83 quadrupole couplings of various elements lay typically 10% from the measured ones, and within 25% four times in five, though small ones can be far off."}, "notes": ["The gradients are for atoms at rest. Vzz is the tensor's principal value of largest size. A coupling is the size of eQVzz/h, for the isotope's tabulated quadrupole moment Q (Stone, IAEA, INDC(NDS)-0833, 2021). A site's number counts its element's sites in the structure's order."], "caution": "Some of these results are doubtful; see the notes after them.", "values": {"sites": {"Sc1": {"Vzz_1e21_V_per_m2": 1.27, "asymmetry": 0.42, "Vzz_axis": "at 37° to its shortest bond (to C)", "isotope": "45Sc", "quadrupole_coupling_size_MHz": 6.78, "highest_NQR_line_MHz": 1.43}, "Sc2": {"Vzz_1e21_V_per_m2": 1.21, "asymmetry": 0.62, "Vzz_axis": "at 38° to its shortest bond (to C)", "isotope": "45Sc", "quadrupole_coupling_size_MHz": 6.45, "highest_NQR_line_MHz": 1.32}, "Mo": {"Vzz_1e21_V_per_m2": 6.2, "asymmetry": 0.07, "isotope": "95Mo", "quadrupole_coupling_size_MHz": 3.3, "highest_NQR_line_MHz": 0.989}, "Zn1": {"Vzz_1e21_V_per_m2": -10.3, "asymmetry": 0.83, "isotope": "67Zn", "quadrupole_coupling_size_MHz": 30.3, "highest_NQR_line_MHz": 8.24}, "Zn2": {"Vzz_1e21_V_per_m2": -8.92, "asymmetry": 0.86, "isotope": "67Zn", "quadrupole_coupling_size_MHz": 26.3, "highest_NQR_line_MHz": 7.12}, "C1": {"Vzz_1e21_V_per_m2": -1.58, "asymmetry": 0.3}, "C2": {"Vzz_1e21_V_per_m2": 0.94, "asymmetry": 0.7}}}, "structure": {"cell": {"a": 9.656, "b": 5.611, "c": 14.022, "beta": 104.65}, "sites": [["Sc", "8f", 0.1178, 0.07, 0.0973], ["Sc", "8f", 0.2081, 0.092, 0.4027], ["Mo", "8f", 0.0634, 0.411, 0.9294], ["Zn", "4e", 0, 0.8413, 0.25], ["Zn", "8f", 0.1289, 0.4543, 0.248], ["C", "4c", 0.25, 0.25, 0], ["C", "8f", 0.0791, 0.2614, 0.4998]], "relaxed_in": "r²SCAN", "starting_structure": "a calculated one from the Open Quantum Materials Database"}, "ground_state": {"method": "r²SCAN", "program": "dft", "energy_above_hull_meV_per_atom": 46, "magnetic_order": "none"}, "notes_on_the_results": {"notes": ["At Mo, Zn1, Zn2, C1 and C2, a coarser mesh of k-points may change the gradient by up to a quarter, or by 0.04 × 10²¹ V/m² where it is small.", "Where the asymmetry is near 1, Vzz's sign and axis say little."]}, "run_times": {"this_property": ["r²SCAN single point with electric field gradients, 2 runs (24 atoms): 22 s (243 k-points) and 60 s (576 k-points) on 16 vCPUs (Intel Xeon)."]}}